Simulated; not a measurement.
{"formula": "ScInS3", "space_group": "Cmc2_1", "property": "point defect", "of": {"defect": "N on S's site", "site": ["S", "4a", 0, 0.3924, 0.682]}, "method": {"name": "r²SCAN+rVV10 supercell at one k-point, searched from several starting structures in PBEsol, corrected for its size, and set against HSE06's band edges", "program": "VASP 6.6.1, with our DFT code for the band edges and the permittivity, and pydefect 0.10.1 for the correction", "known_error": "Twenty-four acceptors' levels were 0.26 eV from measured ones on average, and mostly too deep, and localised holes were up to 0.8 eV too deep; formation energies were 0.5 eV off for Schottky and Frenkel pairs, nearly all in halides, and a like calculation of neutral oxygen vacancies was 0.8 eV off."}, "notes": ["The remaining notes are on the crystal's structure and ground state.", "The gap in r²SCAN+rVV10 is typically 20 to 30% too narrow, by our tests."], "caution": "Some of these results are doubtful; see the notes after them.", "values": {"host_band_gap_eV": 2.67, "stable_charges": [0, -1], "further_charges_may_be_stable": true, "transition_levels": [{"charges": "0/-1", "above_valence_band_eV": 0.31, "below_conduction_band_eV": 2.37, "kind": "hole localised at the defect"}], "formation_energy_with_fermi_level_at_valence_band_top_eV": {"+1": 3.04, "0": 2.62, "-1": 2.92}, "formation_energy_with_fermi_level_in_mid_gap_eV": 1.58, "growth_for_these_energies": {"favours_the_defect": "most", "chemical_potentials_from_elements_at_0_K_eV": {"N": -1.03, "S": -1.04}, "in_equilibrium_with": ["the phases into which the crystal would decompose, in its place", "N₂ gas at 1000 K and 1 bar", "solid In₂S₃ from the Materials Project", "solid InS from the Materials Project"]}, "unpaired_electrons": {"0": 1, "-1": 0}, "capture_of_a_carrier": {"charge_before": 0, "captures": "electron", "zero_phonon_line_eV": 2.37, "relaxation_energy_eV": 0.57, "mean_phonon_energy_meV": 38, "huang_rhys_factor": 15.1, "classical_barrier_to_nonradiative_capture_eV": 1.43, "emission_peak_if_radiative_eV": 1.8, "emission_width_at_300_K_eV": 0.44}}, "structure": {"cell": {"a": 3.87, "b": 19.009, "c": 6.332}, "sites": [["Sc", "4a", 0, 0.1698, 0], ["In", "4a", 0, 0.3897, 0.0615], ["S", "4a", 0, 0.0602, 0.7466], ["S", "4a", 0, 0.2738, 0.2669], ["S", "4a", 0, 0.3924, 0.682]], "relaxed_in": "r²SCAN+rVV10", "starting_structure": "a calculated one from the Alexandria database"}, "ground_state": {"method": "r²SCAN+rVV10", "program": "our DFT code", "energy_above_hull_meV_per_atom": 52, "magnetic_order": "none"}, "notes_on_the_results": {"notes": ["Charges from +1 to −1 were calculated, in a supercell of 50 atoms whose images lie 10.0 Å apart. There, at one mean-value k-point, away from Γ, VASP relaxed twelve defect structures with PBEsol, and then, with r²SCAN+rVV10, the best at each charge that the defect held. A relaxation stops, often at its first step in the second functional, once it is predicted to gain under 4 meV more in the first or 8 meV in the second, and that gain is counted. One that runs out of steps may have up to 50 meV left. The size correction (after Kumagai and Oba) uses a static permittivity of 7.9 to 15.0 by axis. Of three sites it is on the one that is lowest at a charge of −1, by 0.12 and 0.61 eV in PBEsol. Its other charges were started only there, and on another site its levels may differ.", "Aligned by the mean electrostatic potential, HSE06's valence-band top lies 0.35 eV below r²SCAN+rVV10's, and its conduction-band bottom 0.33 eV above r²SCAN+rVV10's, whose gap is 2.00 eV with the supercell's settings. Unless it is said below, a deep level stays put while those edges move, so its depth changes by that edge's shift.", "At the level (0/−1) the hole is localised on a single N (one with 1 In and 2 Sc neighbours). Its energy is taken from the orbital that it empties, in the distorted cell with that orbital filled, since r²SCAN would spread it out, and moves with the valence-band top from r²SCAN to HSE06. It isn't known whether the defect can turn positive, since no starting structure put a second hole into the first one's distortion.", "At a charge of −1, it has 2 Sc at 2.00 Å and 1 In at 2.08 Å, where S had 1 In at 2.40 Å and 2 Sc at 2.54 Å, and lies 0.5 Å off the site. At a charge of 0 the defect has the localised hole. 58% of its orbital is on one N, with 17% in all on two Sc nearby. The N's 2 bonds to Sc, of 2.00 Å, lengthen by 0.14 Å, and its bond to In, of 2.08 Å, lengthens by 0.04 Å.", "At a charge of +1 it or the atoms near it can rearrange, but the best such structure that was found misses being stable by 0.42 eV where it comes nearest: it has 1 S at 1.79 Å, 2 Sc at 2.16 Å and 1 In at 2.35 Å, where S had 1 In at 2.40 Å and 2 Sc at 2.54 Å, and lies 1.0 Å off the site, and one In atom has moved 1.3 Å off its site.", "These energies put the crystal 52 meV per atom above its competing phases of other formulas, so it is taken as level with them, which narrows the chemical potentials' range or fixes them.", "At a charge of 0 the defect can capture an electron from the conduction-band bottom, which frees 2.37 eV. The atoms then move, by 2.0 amu^½ Å in mass-weighted distance, and give 0.57 eV to phonons, so the emission peaks at 1.80 eV. Of that relaxation, 0.15 eV is the correction for the cell's size, mostly for the ions' polarisation beyond it. The motion and its forces are only those within the cell. By the forces that set off that motion, the phonons' mean energy is 38 meV, and so the Huang–Rhys factor is 15. That makes the band 0.34 eV wide at half its height in the cold, and 0.44 eV at 300 K. The two states' parabolas cross 1.4 eV up, which is the classical barrier to capture without light. Any error in HSE06's gap passes into these energies. Stiff modes rule the phonons' mean energy, so the Huang–Rhys factor is a lower bound. In our tests in GaN, this method's emission peaks were 0.15 to 0.9 eV too low.", "N₂ is taken as no richer than at 1000 K and 1 bar, and all else is at 0 K. No growth is in equilibrium with so unstable a crystal. Its own atoms' chemical potentials are on average 0.05 eV higher than those that are used, and one element's may be many times that, which would shift the formation energies, but not the levels.", "Only the nearest neighbours are listed, so longer bonds may be left out. HSE06 often makes so wide a gap too narrow, by a few tenths of an eV or, in the widest, by over 2 eV, so levels may lie further from one edge or both than is given, and one just inside the true gap may be missed. The edges' error also passes into the formation energies of charged states, and of those with a shallow or localised carrier."]}, "run_times": {"this_property": ["Our DFT code, r²SCAN single point, 2 runs (10 atoms): 6 s (36 k-points) and 12 s (200 k-points) on 4 vCPUs (AMD EPYC).", "Our DFT code, r²SCAN single point with band energies, 2 runs (10 atoms, 36 k-points): 6 s (bands at 14 k-points) and 23 s (bands at 62 k-points) on 4 vCPUs (AMD EPYC).", "Our DFT code, HSE06 single point with band energies (10 atoms, 36 k-points, bands at 1 k-point): 43 s on 16 vCPUs (AMD EPYC).", "Our DFT code, r²SCAN single point with band energies (10 atoms, 135 k-points, bands at 4 k-points): 14 s on 4 vCPUs (AMD EPYC).", "Our DFT code, r²SCAN DFPT Γ-point phonons, permittivity and Born charges with their ground state (10 atoms, 60 k-points, further k-points of its own for the field's response): 54 s on 16 vCPUs (AMD EPYC).", "pydefect, finite-size charge corrections, 17 runs: 2 to 3 s each on 4 vCPUs (AMD EPYC), summing to 50 s.", "Its runs, timed or not, include those on the perfect crystal, and any on an element, but not those behind its hull of competing phases."]}}